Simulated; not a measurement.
{"formula": "LiNbO3", "space_group": "R-3", "property": "point defect", "of": {"defect": "Ti on Nb's site"}, "method": {"name": "r²SCAN supercell at one k-point, searched from several starting structures in PBEsol, relaxed in VASP, given its energies by single points in our DFT code, corrected for its size, and set against HSE06's band edges", "program": "VASP 6.6.1 for the supercells' structures, with our DFT code for their energies, our DFT code for the band edges and the permittivity, and pydefect 0.10.1 for the correction", "known_error": "Twenty-four acceptors' levels were 0.26 eV from measured ones on average, and mostly too deep; formation energies were 0.5 eV off for Schottky and Frenkel pairs, nearly all in halides, and a like calculation of neutral oxygen vacancies was 0.8 eV off. All those tests but the oxygen vacancies' had VASP's energies for the supercells, and not our DFT code's. The cells weren't relaxed again in our DFT code, which would usually change the energies only slightly. A capture's relaxation and emission peak are more sensitive to that."}, "notes": ["Charges from +3 to −1 were calculated, in a supercell of 80 atoms whose images lie 10.4 Å apart. There, at one mean-value k-point, away from Γ, VASP relaxed 14 defect structures with PBEsol, and then, with r²SCAN, the best at each charge that the defect held. A relaxation stops, often at its first step in the second functional, once it is predicted to gain under 4 meV more in the first or 8 meV in the second, and that gain is counted. One that runs out of steps may have up to 50 meV left. The size correction (after Kumagai and Oba) uses a static permittivity of 11 to 27 by axis.", "Where Ti has a partly filled d or f shell, its levels are less sure, since r²SCAN misplaces such a shell.", "The remaining notes are on the crystal's structure and ground state.", "A real form can lie above another if it is made at high pressure or temperature. DFT can also misrank two forms, as r²SCAN puts rutile above anatase, and hcp Co above bcc.", "In a wide-gap oxide of Ti, V, Nb, Ta, Mo or W, the gap in r²SCAN is typically 0 to 15% below the measured edge of absorption, by our tests."], "caution": "Some of these results are doubtful; see the notes after them.", "values": {"host_band_gap_eV": 5.5, "stable_charges": null, "transition_levels": [{"charges": "+2/+1", "above_valence_band_eV": null, "below_conduction_band_eV": null}, {"charges": "+1/-1", "above_valence_band_eV": null, "below_conduction_band_eV": null}], "formation_energy_with_fermi_level_at_valence_band_top_eV": {"+2": null, "+1": null, "0": 2.11, "-1": 3.26}, "formation_energy_with_fermi_level_in_mid_gap_eV": 0.51, "growth_for_these_energies": {"favours_the_defect": "most", "chemical_potentials_from_elements_at_0_K_eV": {"Ti": -7.78, "Nb": -7.42}, "in_equilibrium_with": ["solid Li₃NbO₄ from the Materials Project", "solid LiNb₃O₈ from the Materials Project", "solid Li₁₇Nb₁₈O₅₄ from the Materials Project", "solid Li₂TiO₃ from the Materials Project"]}, "unpaired_electrons": {"+2": null, "+1": null, "-1": 0}, "capture_of_a_carrier": {"charge_before": 0, "captures": "electron", "zero_phonon_line_eV": 4.34, "relaxation_energy_eV": 1.38, "mean_phonon_energy_meV": 60, "huang_rhys_factor": 22.9, "classical_barrier_to_nonradiative_capture_eV": 1.59, "emission_peak_if_radiative_eV": 2.96, "emission_width_at_300_K_eV": 0.75}}, "structure": {"cell": {"a": 5.209, "c": 14.218}, "sites": [["Li", "6c", 0, 0, 0.1432], ["Nb", "6c", 0, 0, 0.3562], ["O", "18f", 0.0289, 0.3173, 0.2556]], "relaxed_in": "r²SCAN", "starting_structure": "a measured one from the Crystallography Open Database"}, "ground_state": {"method": "r²SCAN", "program": "our DFT code", "energy_above_hull_meV_per_atom": 31, "magnetic_order": "none"}, "notes_on_the_results": {"notes": ["Aligned by the mean electrostatic potential, HSE06's valence-band top lies 0.72 eV below r²SCAN's, and its conduction-band bottom 0.42 eV above r²SCAN's, whose gap is 4.36 eV with the supercell's settings. Unless it is said below, a deep level stays put while those edges move, so its depth changes by that edge's shift.", "The formation energies and levels are from single points in our DFT code with r²SCAN, at the same k-point, on the structures that VASP relaxed: the perfect cell's and the defect's at charges of +3, +2, +1, 0 and −1. The elements' energies are our DFT code's too, as the chemical potentials are. The structures, the spins, the orbitals that decide which states count and the relaxation that follows a capture are VASP's. So are r²SCAN's own gap and band edges above, and the energy by which the perfect crystal traps a carrier, which therefore compares only roughly with the energies here.", "At a charge of −1, it has 6 O at 1.86 to 2.13 Å, where Nb had 6 O at 1.88 to 2.13 Å. At a charge of +1, it has 6 O at 1.79 to 2.11 Å, where Nb had 6 O at 1.88 to 2.13 Å, and lies 0.4 Å off the site, and two O have formed a bond of 1.56 Å. At a charge of +2, with one unpaired electron and 85% of the atoms' spin on two O, it has 6 O at 1.76 to 2.16 Å, where Nb had 6 O at 1.88 to 2.13 Å, and lies 0.5 Å off the site, and two O have formed a bond of 1.37 Å.", "These energies put the crystal 4 meV per atom above its competing phases of other formulas, which is within the functional's error, so it is taken as level with them, which narrows the chemical potentials' range or fixes them.", "At a charge of 0 the defect can capture an electron from the conduction-band bottom, which frees 4.34 eV. The atoms then move, by 2.3 amu^½ Å in mass-weighted distance, and give 1.38 eV to phonons, so the emission peaks at 2.96 eV. Of that relaxation, 0.42 eV is the correction for the cell's size, mostly for the ions' polarisation beyond it. The motion and its forces are only those within the cell. By the forces that set off that motion, the phonons' mean energy is 60 meV, and so the Huang–Rhys factor is 23. That makes the band 0.68 eV wide at half its height in the cold, and 0.75 eV at 300 K. The two states' parabolas cross 1.6 eV up, which is the classical barrier to capture without light. Any error in HSE06's gap passes into these energies. This capture is at the level (0/−1), 1.15 eV above the valence-band top and 4.34 eV below the conduction-band bottom. That isn't among the levels above, since the state at a charge of 0 misses being stable by 0.13 eV where it comes nearest. In that state, with one unpaired electron and 69% of the atoms' spin on one O, it has 6 O at 1.83 to 2.15 Å, where Nb had 6 O at 1.88 to 2.13 Å. Stiff modes rule the phonons' mean energy, so the Huang–Rhys factor is a lower bound. The electron is taken from its band's edge, though by this method it first traps itself in this crystal, by 0.84 eV, which would lower the zero-phonon line by as much. In our tests in GaN, this method's emission peaks were 0.15 to 0.9 eV too low.", "O₂ is taken as no richer than at 1000 K and 1 bar, and all else is at 0 K. With the Fermi level near enough to the valence-band top, or less than 2.24 eV below the conduction-band bottom, its energy is below zero, so it would form until it had pushed the Fermi level back.", "By this method, the last hole at a charge of +2 is bound hardly more deeply, if at all, than one that traps itself in the perfect crystal, which gains 0.77 eV with its self-interaction avoided. So it may belong or pass to the host, and that charge may not be stable. This Ti has no valence electron left to give once the defect's charge is −1, so at +1 the further holes are on the host's atoms. Only the nearest neighbours are listed, so longer bonds may be left out. In such a compound of Nb, HSE06's gap may be too wide as well as too narrow, and the levels' depths err with it. The edges' error also passes into the formation energies of charged states, and of those with a shallow or localised carrier.", "With two or more holes, this defect may have a lower structure than the search found, since two O atoms can then bond, and not every pair was tried. So the values that this is likeliest to change aren't given, and the others are for the structures that were found.", "The remaining notes are on the crystal's structure and ground state.", "The crystal lies 31 meV per atom above another structure of this formula, a measured one (COD 2101175) in space group R3c."]}, "run_times": {"this_property": ["Our DFT code, r²SCAN single point, 7 runs: from 4 s (10 atoms, 98 k-points) to 45 s (80 atoms, 1 k-point, charged cell) on 4 vCPUs, summing to 2.6 min.", "Our DFT code, HSE06 single point with band energies (10 atoms, 4×4×4 k-mesh, bands at 3 k-points): 20 s on 16 vCPUs (AMD EPYC).", "Our DFT code, r²SCAN single point with band energies (10 atoms, 196 k-points, bands at 4 k-points): 6 s on 4 vCPUs (AMD EPYC).", "Our DFT code, r²SCAN DFPT Γ-point phonons, permittivity and Born charges with their ground state (10 atoms, 98 k-points, further k-points of its own for the field's response): 13 s on 16 vCPUs (AMD EPYC).", "pydefect, finite-size charge corrections, 17 runs: 2 to 4 s each on 4 vCPUs, summing to 43 s.", "Its runs, timed or not, include those on the perfect crystal, and any on an element, but not those behind its hull of competing phases."]}}